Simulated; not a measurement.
{"property": "core-level binding energies and their shifts (XPS)", "surface": "amorphous SiO₂ with 4.1 OH per nm²", "species": "HNEtMe (ethylmethylamine), after a reaction on the surface. It has become C3H10N (with H from the slab, with no bond to the surface). Within the slab 1 O–H bond opened.", "structure_from": "r²SCAN+rVV10 in our DFT code relaxed it, after a search with a learned potential. That search was for the whole adsorbate and met this product on the way, so other products may lie lower, and the barrier to it wasn't calculated. In that functional it lies at -1.14 eV from the clean slab and the free adsorbate.", "series": ["Core levels of the products of the adsorption of the secondary amines on amorphous SiO₂ with 4.1 OH per nm², changing the alkyl groups", "Core levels of the products of the adsorption of HNEtMe on hydroxylated amorphous oxides, changing the oxide", "Core levels of the products of the adsorption of HNEtMe on hydroxylated SiO₂, changing its form and face", "Core levels of the products of the adsorption of HNEtMe on the metals, nitrides and oxides that meet in selective deposition, changing the surface"], "slab": "The slab was cut from a glass that the learned potential PET-MAD-S 1.6 quenched from the melt, and that r²SCAN+rVV10 relaxed to zero stress. Its lower part is held, and the cut bonds there are capped with H or OH. That potential chose which silanols to condense, and annealed the top, and r²SCAN+rVV10 then chose among several forms. Here its cell has 60 O, 29 Si, 21 H, 3 C and N in all, on 1.45 nm², which makes 0.69 of the added species per nm². This is one patch of 1.5 nm² of one glass, whose sites differ from each other and from other patches'. It has strained small rings, and hollows about 5 Å deep. The clean face is metastable, as a rearranged form of a slab of 101 atoms lies about 1.6 eV lower in r²SCAN+rVV10.", "definition": "A binding energy is the energy that takes one electron out of that atom's core shell, with the other electrons relaxed and the nuclei held, as in the main line of an X-ray photoelectron spectrum (XPS). It counts from the clean face's vacuum level, with the substrate's own lines held where they are on the clean face, as spectra are aligned in practice. A measured spectrum counts from the sample's Fermi level, and so lies several eV lower, so it's the distances between the lines here, the substrate's included, that compare with one. A shift is this line less the other, so that a positive one is a higher binding energy. Its initial-state part is the change in the depth of the shell's Kohn–Sham level without a hole, and its final-state part is the rest, which is negative where the hole is better screened. Satellites, multiplets and vibrations are left out.", "method": "Plane-wave PAW DFT in VASP 6.6.1, in r²SCAN, HSE06 and PBEsol, all on that one structure, with a cutoff of 450 eV, real-space projectors, Gaussian smearing of 0.05 eV, the Γ point, and the Coulomb kernel cut off across the vacuum. The PAW files are O, Si_GW, H, C and N_GW. Each energy is the difference of two self-consistent total energies, with and without the hole (ΔSCF). The hole is spherical and has no spin, and the rest of the core is frozen. The runs have no spin. The electron leaves the slab. Our own classical correction turns the thin slab, with a hole in every cell, into a thick solid with one hole. It treats the hole as a charge in a layered dielectric (after Komsa and Pasquarello, Phys. Rev. Lett. 110, 095505, 2013), whose permittivity is the slab's own answer to a field in r²SCAN. With a hole the bands' fillings are held, with few or no empty bands, so VASP's warnings of too few bands and of their order are expected. The energy is minimised until a step gains under 3 meV, or for at most 16 steps (twice, if those still gain over 30), in PBEsol from the ground state's orbitals, and then in each other functional from the last one's. That aims at the state which grows out of the ground state, though where the hole pulls an empty level down, electrons can drift into it. Charges are Bader's, from critic2, and count the hole's own. They're only a rough guide to a shift, since a hole makes its atom's basin swell, and the border between two atoms of one element moves easily. So a species' gain of Bader electrons overstates what the hole draws from the slab, most of all where its atom is bonded to the surface. A bond here is a distance within about 0.4 Å of the sum of two covalent radii.", "scale": "The calculation gives only differences, so each functional is made to match one measured line of each element, which no shift depends on: N 1s at 405.52 eV in NH3 gas (as given by Jana and Herbert, 2023); C 1s at 290.84 eV in CH4 gas (as given by Wang and Chong, 2025); O 1s at 539.9 eV in H2O gas (as given by Ozaki et al., 2016); Si 2p3/2 at 107.1 eV in SiH4 gas (our estimate from the 107.3 eV that Ozaki et al., 2016 give for Si 2p, which we take for the doublet's centre).", "known_errors": "Our lab check was on OH, water and small molecules on oxides, half of them on TiO₂. r²SCAN missed 14 measured shifts between two lines of one element in one sample by 0.30 eV on average, or 11% of their mean size (HSE06 by 0.31 eV and PBEsol by 0.29 eV), and by 1.1 at most, and had the right sign in 14 of the 14 of 0.2 eV or more. It missed 4 distances between lines of unlike elements by 0.34 eV on average, or 0.16% (HSE06 by 0.26 eV and PBEsol by 0.53 eV), and by 0.5 at most. That met our own marks. It had no case like this one, with such a species on this sort of substrate, so these values' errors may be larger. On the molecules by which we chose the PAW files, r²SCAN's shifts differed on average from those of all-electron PySCF, whose whole core relaxes, by 0.04 eV for N (1%; 8 molecules; 0.02 eV in the final-state part alone), 0.05 eV for C (1%; 10 molecules; 0.03 eV in the final-state part alone), 0.03 eV for O (2%; 8 molecules; 0.05 eV in the final-state part alone) and 0.18 eV for Si (7%; 6 molecules; 0.11 eV in the final-state part alone). In tests on a few insulators and semiconductors, a line moved by 0.03 eV on average and 0.16 at most with the holes twice as far apart, at the same coverage (21 holes, in PBEsol); by 0.03 eV on average and 0.10 at most with a thicker slab (9 holes, in PBEsol); by 0.01 eV on average and 0.08 at most with a finer k-mesh (15 holes, in PBEsol); by 0.03 eV on average and 0.13 at most with a cutoff of 600 eV and exact projectors (9 holes, in r²SCAN). Between our thin slabs of one compound, the distance of the substrate's own lines from each other varies by up to about 0.4 eV (0.7 in SrTiO₃). No shift of a surface species from a free molecule was checked against measurements, and such a one also has the error of the face's vacuum level. The lines are for this coverage, and include the field of the species in the other cells. In three PBEsol tests outside metals, a quarter of the coverage moved a line by 0.14 to 0.37 eV, or 14 to 27% of the species' change to the vacuum level. A line also depends on its structure: bonds 0.02 Å shorter moved one molecule's Hf 4f by 0.22 eV.", "substrate": {"about": "Its own lines are of a hole on one atom near the clean slab's middle, which is only 5 Å under its outermost atoms, moved by their initial-state shifts to the mean of that element's atoms there.", "binding_energy_eV": {"Si 2p3/2": {"r²SCAN": 108.86, "HSE06": 108.91, "PBEsol": 108.59}, "O 1s": {"r²SCAN": 538.2, "HSE06": 538.17, "PBEsol": 538.16}}, "standard_deviation_of_those_atoms'_levels_in_r²SCAN_eV": {"Si": 0.18, "O": 0.16}, "electronic_permittivity_in_the_slab's_middle_in_r²SCAN": 2.3, "change_of_the_vacuum_level_from_the_clean_face's_in_r²SCAN_eV": -0.49}, "lines": [{"line": "N 1s", "atom": "N1", "which_is": "N in C3H10N (which has no bond to the surface), bonded to 2 H and 2 C", "atoms_like_it_with_itself": 1, "bond_lengths_ang": {"H": [1.02, 1.14], "C": [1.47, 1.49]}, "hydrogen_bonds": ["donated to O, 1.38 Å from the H", "donated to O, 1.95 Å from the H"], "height_over_the_clean_face's_outermost_heavy_atom_ang": 0.2, "binding_energy_eV": {"r²SCAN": 406.78, "HSE06": 406.89, "PBEsol": 406.8}, "shifts": [{"from": "free HNEtMe's N bonded to H and 2 C", "eV": {"r²SCAN": 2.14, "HSE06": 2.24, "PBEsol": 2.06}, "initial-state_part_in_r²SCAN_eV": 3.01, "final-state_part_in_r²SCAN_eV": -0.87}], "in_r²SCAN": {"bader_charge_without_and_with_the_hole_e": [-1.2, -1.2], "species'_gain_of_bader_electrons_with_the_hole": 0.13, "correction_for_the_hole's_images_already_included_eV": 2.39}}, {"line": "C 1s", "atom": "C2", "which_is": "C in C3H10N (which has no bond to the surface), bonded to 2 H, N and C", "atoms_like_it_with_itself": 1, "bond_lengths_ang": {"H": [1.09, 1.09], "N": [1.49], "C": [1.52]}, "height_over_the_clean_face's_outermost_heavy_atom_ang": -0.3, "binding_energy_eV": {"r²SCAN": 292.08, "HSE06": 292.15, "PBEsol": 292.05}, "shifts": [{"from": "free HNEtMe's C bonded to 2 H, N and C", "eV": {"r²SCAN": 0.76, "HSE06": 0.8, "PBEsol": 0.68}, "initial-state_part_in_r²SCAN_eV": 1.49, "final-state_part_in_r²SCAN_eV": -0.73}], "in_r²SCAN": {"bader_charge_without_and_with_the_hole_e": [0.35, -0.78], "species'_gain_of_bader_electrons_with_the_hole": 0.08, "correction_for_the_hole's_images_already_included_eV": 2.35}}, {"line": "C 1s", "atom": "C3", "which_is": "C in C3H10N (which has no bond to the surface), bonded to 3 H and N", "atoms_like_it_with_itself": 1, "bond_lengths_ang": {"H": [1.09, 1.09, 1.09], "N": [1.47]}, "height_over_the_clean_face's_outermost_heavy_atom_ang": 1.7, "binding_energy_eV": {"r²SCAN": 292.39, "HSE06": 292.44, "PBEsol": 292.33}, "shifts": [{"from": "free HNEtMe's C bonded to 3 H and N", "eV": {"r²SCAN": 1.08, "HSE06": 1.11, "PBEsol": 1.01}, "initial-state_part_in_r²SCAN_eV": 1.69, "final-state_part_in_r²SCAN_eV": -0.61}], "in_r²SCAN": {"bader_charge_without_and_with_the_hole_e": [0.3, -0.78], "species'_gain_of_bader_electrons_with_the_hole": 0.07, "correction_for_the_hole's_images_already_included_eV": 2.52}}, {"line": "C 1s", "atom": "C4", "which_is": "C in C3H10N (which has no bond to the surface), bonded to 3 H and C", "atoms_like_it_with_itself": 1, "bond_lengths_ang": {"H": [1.09, 1.09, 1.09], "C": [1.52]}, "height_over_the_clean_face's_outermost_heavy_atom_ang": -0.1, "binding_energy_eV": {"r²SCAN": 290.9, "HSE06": 290.93, "PBEsol": 290.86}, "shifts": [{"from": "free HNEtMe's C bonded to 3 H and C", "eV": {"r²SCAN": 0.32, "HSE06": 0.33, "PBEsol": 0.24}, "initial-state_part_in_r²SCAN_eV": 1.04, "final-state_part_in_r²SCAN_eV": -0.72}], "in_r²SCAN": {"bader_charge_without_and_with_the_hole_e": [-0.02, -1.11], "species'_gain_of_bader_electrons_with_the_hole": 0.06, "correction_for_the_hole's_images_already_included_eV": 2.35}}, {"line": "O 1s", "atom": "O5", "which_is": "surface O bonded to Si", "atoms_like_it_with_itself": 1, "bond_lengths_ang": {"Si": [1.58]}, "hydrogen_bonds": ["accepted from O, 1.67 Å from the H", "accepted from N, 1.38 Å from the H"], "height_over_the_clean_face's_outermost_heavy_atom_ang": -0.4, "binding_energy_eV": {"r²SCAN": 535.94, "HSE06": 535.88, "PBEsol": 536.05}, "shifts": [{"from": "the substrate's own line", "eV": {"r²SCAN": -2.26, "HSE06": -2.29, "PBEsol": -2.11}, "initial-state_part_in_r²SCAN_eV": -1.95, "final-state_part_in_r²SCAN_eV": -0.31}], "in_r²SCAN": {"bader_charge_without_and_with_the_hole_e": [-1.52, -0.84], "correction_for_the_hole's_images_already_included_eV": 2.28}}], "agreement_of_the_functionals": {"shifts_whose_sign_they_agree_on": 5, "shifts_whose_sign_they_disagree_on": 0, "their_mean_span": "0.13 eV, or 10% of the shifts' mean size"}, "clean_face's_top_atoms'_binding_energies_in_r²SCAN_eV": ["O bonded to H and Si, 0.0 Å deep: 537.80", "O bonded to H and Si, 0.4 Å deep: 538.92", "O bonded to 2 Si, 2.8 Å deep: 538.15"], "structure": {"about": "In Å, with z along the outward normal. The atoms with lines are numbered, and the rest of the species and the slab's nearest atoms follow.", "cell_ang": [[12.048, 0.0, 0.0], [-0.184, 12.041, 0.0], [0.0, 0.0, 23.0]], "atoms": ["N1 0.00 0.00 0.00", "C2 1.39 0.20 -0.47", "C3 -0.14 -0.13 1.46", "C4 2.26 -1.03 -0.33", "O5 -1.54 1.90 -0.59", "H -0.65 0.87 -0.32", "H 3.25 -0.84 -0.75", "H 1.83 -1.88 -0.87", "H 2.41 -1.32 0.71", "H 1.80 1.05 0.08", "H 1.32 0.50 -1.52", "H -0.39 -0.84 -0.43", "H 0.22 0.79 1.93", "H -1.20 -0.26 1.69", "H 0.42 -0.98 1.84", "Si -1.49 3.18 -1.52", "H -3.17 1.58 -0.59", "O -1.42 -2.49 -0.64", "O 1.06 1.21 -3.75", "H -1.35 -3.22 -0.03", "O -4.15 1.66 -0.81", "O -2.97 3.84 -1.68", "O -0.97 2.81 -3.06", "O -0.49 4.39 -0.96", "O 2.29 -3.79 -3.10", "O -6.44 -2.63 -1.39", "O -1.93 -1.54 -2.97", "Si -2.39 -2.69 -1.95", "Si 0.53 2.77 -3.64", "Si -4.38 3.03 -1.66", "O 1.31 -1.45 -4.15", "Si 0.67 -0.05 -4.72", "O 1.34 3.80 -2.67", "O -5.35 -0.57 -0.21"]}, "run_times": ["the ground state of a slab in VASP, in PBEsol and then r²SCAN and then HSE06, with its answer to a field (114 atoms): 1,006 s on 16 vCPUs (AMD EPYC).", "a core hole of a slab in VASP, in PBEsol and then r²SCAN and then HSE06, 5 runs (114 atoms): 506 to 673 s each on 16 vCPUs (AMD EPYC, Intel Xeon)."]}